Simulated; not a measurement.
{"title": "Diffusion of Si through IrAl, by Ir vacancies", "series": ["Guests in IrAl, on the Ir site", "Si in intermetallic compounds, on a host atom's site"], "method": "Plane-wave PAW DFT in our DFT code, in a neutral periodic cell of the ideal crystal, of fixed size, at 0 K, with no zero-point energy or spin–orbit coupling. The learned potential PET-OMat-S 1.0 proposed starting structures, and gives none of the values. r²SCAN relaxed them with quicker settings: a 2×2×2 k-mesh, a smearing of 0.2 eV, coarser grids, larger cores for a host's late metals, and plane waves that fade out around 390 eV. r²SCAN's energies are single points at those structures, on a 5×5×5 mesh (interpolated from a coarser one) with that cutoff at 570 eV and a search for lower electronic and magnetic states, and are extrapolated from a smearing of 0.1 eV to none. PBEsol, RPBE and optB86b-vdW gave single points on the coarse mesh, with spin only where r²SCAN has moments and with those structures stretched to each one's own lattice, and take r²SCAN's correction for the mesh.", "search": "The potential found 6 forms and tried 42 paths between them. r²SCAN then made 7 relaxations, screened the saddles that could matter by single points, and made 5 climbing-image elastic bands, from bent starts. No saddle's vibrations were calculated. The search allows one vacancy, within 5.4 Å of the guest, and at most one host atom on a wrong site, so it leaves out clusters of vacancies. This is diffusion through the perfect lattice, while in a real film grain boundaries are often much faster.", "definitions": "The migration barrier is the highest saddle of the lowest path found on which the guest can travel without end, over the defect's lowest form. The pair has to travel as a whole, so the vacancy must also get round the guest, or leave it and come back. A binding energy is positive where the two attract. The activation energies are the highest saddle over the lone guest on its site, with and without the cost of making the vacancy, and hold at low temperature while few guests are paired. But where a vacancy costs less than the binding energy, most guests on these sites are paired in equilibrium, so the one with equilibrium vacancies counts from the pair, and equals the migration barrier. Clusters aren't allowed for. A guest that prefers another sort of site has to pay that difference too. A removed host atom joins its own pure element (face-centred cubic Ir; face-centred cubic Al), so energies for different sites aren't for one equilibrium. A relaxation volume is by how much the defect would swell a free crystal, and directions are on the conventional cell's three axes.", "known_errors": "Against measurements, the main method's activation energies with equilibrium vacancies, taken at a pure element's chemical potential or midway between the two and not at these records' narrower limits, were 51% off on average (2.25 eV, and at worst 101% too high, for Mo in MoSi₂) for 10 cases in TiC, ZrC, NbC, NiAl, MoSi₂, TiSi₂, CoSi₂ and TiN, and 9 were too high. That misses our mark for the values. The other functionals erred alike. The cell's size and the search's limits explain a part. The rest, which wasn't tested, is probably that real samples are off stoichiometry, and diffuse by clusters of defects or along boundaries. So diffusion in a real film may be many decades faster. The barrier wasn't checked apart from the other terms. In tests, a final mesh 1.6 times as dense moved 9 barriers by 0.01 eV on average (0.4% of their size, and 0.03 eV at most), and 21 vacancies' formation energies by 0.03 eV on average (1.4% of their size, and 0.13 eV at most). Cells of twice the size moved 14 barriers by 0.09 eV on average (3.0% of their size, and 0.39 eV at most), and 12 vacancies' formation energies by 0.07 eV on average (2.3% of their size, and 0.29 eV at most). VASP in our DFT code's place moved 7 barriers by 0.01 eV on average (0.3% of their size, and 0.02 eV at most), and 4 vacancies' formation energies by 0.01 eV on average (0.3% of their size, and 0.02 eV at most). The search can miss a lower path or form. Of 53 routes that a test searched again, twice as hard and with other potentials, 4 ended with a saddle or a resting form over 0.1 eV lower, and 2 with one that much higher, by up to 23% of the barrier. Binding energies are less sure in proportion. The denser mesh moved 7 of them by 0.03 eV on average (9% of their size, and 0.06 eV at most), and the larger cells moved 10 by 0.04 eV (10%, and 0.14 eV at most).", "doubts": ["Some of these results are doubtful; see the notes after them."], "host": {"name": "IrAl", "structure": "CsCl type", "space_group": "Pm-3m (221)", "r²SCAN lattice constants, Å": [2.994, 2.994, 2.994], "r²SCAN bulk modulus, GPa": 250, "supercell": "108 sites, at least 12.7 Å from their images", "formation energy, eV per atom": {"r²SCAN": -1.04, "PBEsol": -0.93, "RPBE": -0.92, "optB86b-vdW": -0.93}, "r²SCAN mean Bader charges, e": {"Ir": -2.33, "Al": 2.33}}, "values": {"migration barrier, eV": {"r²SCAN": 3.94, "PBEsol": 3.79, "RPBE": 3.45, "optB86b-vdW": 3.65}, "vacancy's formation energy, eV": {"against pure Ir": {"r²SCAN": 0.61, "PBEsol": 0.62, "RPBE": 0.56, "optB86b-vdW": 0.57}}, "binding energy of the lowest pair, eV": {"r²SCAN": 0.14, "PBEsol": 0.08, "RPBE": 0.06, "optB86b-vdW": 0.07}, "activation energy at a fixed concentration of vacancies, eV": {"r²SCAN": 3.8, "PBEsol": 3.71, "RPBE": 3.39, "optB86b-vdW": 3.59}, "r²SCAN binding energy of a pair 5.19 Å apart, eV": 0.14, "the path's highest hop that moves the guest": {"in which": "an atom of Al moves 2.3 Å and the guest moves 2.24 Å", "its top over the lowest pair, eV": {"r²SCAN": 0.84, "PBEsol": 0.85, "RPBE": 0.77, "optB86b-vdW": 0.81}}, "directions": "That barrier is for travel in all three dimensions.", "agreement": "r²SCAN, PBEsol, RPBE and optB86b-vdW put the migration barrier from 3.45 to 3.94 eV, a spread of 12% of r²SCAN's value."}, "rates": {"about": "Each is log₁₀ of a rate in s⁻¹, as ν exp(−E/kT) with that functional's energy. ν is 3.4 THz, the frequency in a sine-shaped well of the limiting hop's r²SCAN height, length and mass. That leaves out the entropy and the number of equivalent hops, which can add two or more decades, and an error of 0.1 eV is 0.75 decades at 400 °C.", "one pair's passages over the highest saddle": {"100 °C": {"r²SCAN": -40.7, "PBEsol": -38.7, "RPBE": -34.1, "optB86b-vdW": -36.8}, "400 °C": {"r²SCAN": -17.0, "PBEsol": -15.9, "RPBE": -13.3, "optB86b-vdW": -14.8}, "800 °C": {"r²SCAN": -6.0, "PBEsol": -5.3, "RPBE": -3.7, "optB86b-vdW": -4.6}}}, "the lowest form, in r²SCAN": {"form": "The guest is on a site of Ir, 0.47 Å from its centre. Empty site: Ir (4.7 Å from the guest).", "guest's nearest atoms' distances, Å": {"Al": [2.56, 2.56, 2.56, 2.62, 2.72, 2.72, 2.72, 2.92], "Ir": [2.66, 2.66, 2.67]}, "guest's Bader charge, e": -0.6, "guest's Bader volume, Å³": 16.4, "guest's moment, μB": 0.0, "relaxation volume, Å³": -2.7, "atoms around the guest (x y z from it, Å)": "Al -1.26 -1.84 1.26; Al 1.84 1.26 1.26; Al -1.26 1.26 -1.84; Al -1.51 1.51 1.51; Ir 0.23 2.65 -0.23; Ir -2.65 -0.23 -0.23; Ir 0.23 -0.23 2.65; Al 1.74 -1.74 1.18; Al 1.73 1.18 -1.74; Al -1.18 -1.73 -1.74; Al 1.68 -1.68 -1.69; Ir 3.31 -0.26 -0.26; Ir 0.26 -3.31 -0.26; Ir 0.26 -0.26 -3.32"}, "the highest saddle, in r²SCAN": {"on a hop in which": "an atom of Ir moves 2.97 Å", "that atom's nearest atoms' distances, Å": {"Si": [2.13], "Al": [2.3, 2.45, 2.62, 2.64]}, "guest's nearest atoms' distances, Å": {"Ir": [2.13, 2.28, 2.28, 2.44, 2.48], "Al": [2.55, 2.67]}, "guest's Bader charge, e": 1.8, "guest's Bader volume, Å³": 6.5, "guest's moment, μB": 0.0, "relaxation volume, Å³": 6.2, "atoms around the guest (x y z from it, Å)": "Ir -0.05 -1.81 -1.13; Ir -1.55 0.99 1.34; Ir 1.59 0.95 1.32; Ir -1.45 0.93 -1.72; Ir 1.52 0.92 -1.72; Al 0.03 2.54 -0.24; Al 1.28 -2.05 1.14; Ir -1.40 -2.06 1.37; Al 0.00 -0.53 2.84; Al -2.82 -0.71 -0.32; Al 2.99 -0.62 -0.34; Al 0.05 -0.67 -3.30"}, "path": {"about": "Energies here are r²SCAN's with the quicker settings, over form A, which is the lowest with the final ones. These hops can be repeated without end, and each round advances the guest by 2.12 Å along [0 1 -1] on average.", "forms": {"A": {"energy, eV": 0.0, "form": "The guest is on a site of Ir, 0.47 Å from its centre. Empty site: Ir (4.7 Å from the guest)."}, "B": {"energy, eV": 0.0, "form": "The guest is on a site of Al, 0.21 Å from its centre. Empty or shared site: Ir (2.4 Å from the guest). An atom of Al (2.6 Å from the guest) stands on a site of Ir."}, "C": {"energy, eV": 0.12, "form": "The guest is on a site of Ir, 0.19 Å from its centre. Empty site: Ir (4.0 Å from the guest)."}, "D": {"energy, eV": 0.9, "form": "The guest is on a site of Al, 0.19 Å from its centre. Empty or shared site: Ir (2.4 Å from the guest). An atom of Al (2.6 Å from the guest) stands on a site of Ir."}}, "hops": [{"from": "B", "to": "C", "in which": "an atom of Al moves 2.3 Å and the guest moves 2.24 Å", "top, eV": 0.87}, {"from": "C", "to": "B", "in which": "an atom of Al moves 2.3 Å and the guest moves 2.24 Å", "top, eV": 0.87}, {"from": "B", "to": "D", "in which": "an atom of Ir moves 2.97 Å", "top, eV": 3.95}, {"from": "D", "to": "B", "in which": "an atom of Ir moves 2.97 Å", "top, eV": 3.95}, {"from": "B", "to": "B", "in which": "an atom of Al moves 2.38 Å and an atom of Al moves 2.38 Å", "top, eV": 1.28}]}, "notes_on_the_results": {"doubts": ["In r²SCAN this ideal crystal would gain by forming vacancies at any chemical potentials, so a real one probably differs from it, and nothing is given for an equilibrium.", "A host atom's hop limits the path, and atoms can take wrong sites well under its top. Cycles with two host atoms on wrong sites weren't tried, so the barrier is an upper bound."]}, "run_times": ["r²SCAN relaxation of the perfect supercell, in our DFT code (108 atoms): 48 s on 16 vCPUs (AMD EPYC).", "r²SCAN single points at the full cutoff, on the fine mesh with a search for lower electronic states, and on the coarse mesh, in our DFT code, 7 runs (107 to 108 atoms): 35 to 76 s each on one H100.", "single points in PBEsol, RPBE, optB86b-vdW, in our DFT code, 4 runs (107 to 108 atoms): 11 to 43 s each on one H100.", "relaxations of a reference crystal or molecule in each functional, in our DFT code, 8 runs (1 to 8 atoms): 6 to 31 s each on 8 vCPUs (AMD EPYC).", "a search for forms and paths with the learned potential PET-OMat-S 1.0, which only proposes structures (107 atoms): 477 s on 8 vCPUs (AMD EPYC).", "a stretch of the search for the lowest path, which is many r²SCAN relaxations and elastic bands, in our DFT code (107 atoms): 74 s on one H100.", "a search for single sites' forms with the learned potential PET-OMat-S 1.0, which only proposes structures, 2 runs (107 to 108 atoms): 51 to 259 s each on 4 vCPUs (Intel Xeon).", "r²SCAN relaxations of one site, in our DFT code, 2 runs (107 to 108 atoms): 35 to 45 s each on 8 vCPUs (AMD EPYC, AMD EPYC 9755)."]}